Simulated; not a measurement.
{"formula": "HfFe3Ge2", "space_group": "P6_3/mmc", "property": "electric field gradients and quadrupole couplings", "method": {"name": "r²SCAN", "program": "dft", "known_error": "In our tests on 74 crystals, none a known magnet or with a U, 83 quadrupole couplings lay typically 10% from the measured ones, but small ones can be far off, and in four salts with nearly degenerate d orbitals Fe's Mössbauer splittings were mostly 1.6 to 3 times too large."}, "notes": ["The gradients are for atoms at rest. Vzz is the tensor's principal value of largest size. A coupling is the size of eQVzz/h, for the isotope's tabulated quadrupole moment Q (Stone, IAEA, INDC(NDS)-0833, 2021). A site's number counts its element's sites in the structure's order.", "Spin–orbit coupling is left out, which can move the gradients at and beside Hf. In our tests it moved some heavy elements' by next to nothing, and Bi's in Bi₂Se₃ by over half.", "The gradients are those of the magnetic state, whose order, uneven filling of the orbitals or slight distortion can give a site a gradient or an asymmetry that the structure's symmetry forbids. Where it makes a site's atoms differ, the largest is given. An NQR line leaves out the hyperfine field of that order, which would split it.", "The remaining notes are on the crystal's structure and ground state.", "r²SCAN puts the magnetic metals Cr, Fe and Co too low in energy beside many of their compounds, so one that has been made can seem unstable, most of all where that element is among its competing phases.", "r²SCAN can give a metal moments that are too large, or that the real one lacks, and can choose the wrong order."], "caution": "Some of these results are doubtful; see the notes after them.", "structure": {"cell": {"a": 3.996, "c": 12.437}, "sites": [["Hf", "2b", 0, 0, 0.25], ["Fe", "2a", 0, 0, 0], ["Fe", "4f", "1/3", "2/3", 0.0764], ["Ge", "4f", "1/3", "2/3", 0.6226]], "relaxed_in": "r²SCAN", "starting_structure": "a calculated one from the Alexandria database"}, "values": {"sites": {"Hf": {"Vzz_1e21_V_per_m2": -13.1, "asymmetry": 0.0, "isotope": "177Hf", "quadrupole_coupling_size_MHz": 1068, "highest_NQR_line_MHz": 229}, "Fe1": {"Vzz_1e21_V_per_m2": 4.09, "asymmetry": 0.0}, "Fe2": {"Vzz_1e21_V_per_m2": 4.7, "asymmetry": 0.0}, "Ge": {"Vzz_1e21_V_per_m2": 3.86, "asymmetry": 0.0, "Vzz_axis": "along c (towards a neighbouring Fe)", "isotope": "73Ge", "quadrupole_coupling_size_MHz": 18.3, "highest_NQR_line_MHz": 3.05}}}, "ground_state": {"method": "r²SCAN", "program": "dft", "energy_above_hull_meV_per_atom": 72, "magnetic_order": "antiferromagnetic"}, "notes_on_the_results": {"notes": ["By Löwdin's projections, Ge's p orbital along the axis of Vzz holds 1.07 electrons, and the two across it 1.13 each on average. These counts move charge from anions to cations, so they compare only between sites with like neighbours, and to about 0.03 electron. In our tests an imbalance of under 0.2 electron followed the gradient poorly.", "At Hf, Fe1 and Fe2, a coarser mesh of k-points may change the gradient by up to a quarter, or by 0.04 × 10²¹ V/m² where it is small."]}, "run_times": {"this_property": ["r²SCAN single point with electric field gradients, 2 runs (12 atoms, spin-polarised): 42 s (1,280 k-points) and 42 s (588 k-points) on 16 vCPUs (AMD EPYC).", "r²SCAN single point (12 atoms, 588 k-points, spin-polarised): 28 s on 16 vCPUs (AMD EPYC).", "Together these used 30 vCPU-minutes."]}}